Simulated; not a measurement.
{"formula": "BN", "space_group": "P6_3/mmc", "property": "a dopant's or impurity's charge states, levels and formation energy", "of": {"defect": "interstitial Pd"}, "series": ["Guests between the atoms in BN (P6_3/mmc)", "Pd between the atoms in different crystals"], "results": {"r²SCAN+rVV10": {"method": {"name": "r²SCAN+rVV10 supercell at one k-point, searched from several starting structures in PBEsol, corrected for its size, and set against HSE06's band edges, with the energies of the states that are stable or nearly so from a larger supercell of 200 atoms", "program": "VASP 6.6.1 for the supercells and the alignment of the band edges, and our DFT code for the host's permittivities, gap in HSE06 and competing phases, with our own scripts for the search, the relaxations and the size correction", "known_error": "As it's run here, against 10 measured levels of interstitials (all in Si or Ge), this method was 0.08 eV off on average, or 7% of the gap (18% at worst), where guessing mid-gap is 27% off. Any that it didn't find in the gap (2) count as at its edge. That passed our mark. As it's run here, against 33 measured levels of 4d and 5d metals on a site (21 in Si or Ge), this method was 0.18 eV off on average, or 14% of the gap (35% at worst), and mostly too high, where guessing mid-gap is 26% off. Any that it didn't find in the gap (5) count as at its edge. That passed our mark. The tests of the method as it's run here weren't blind: the calculation, and our rules for which values count, were refined after results on those cases had been seen, though nothing was fitted to them. Formation energies were checked only for 8 interstitial 3d metals in Si, and were 0.43 eV (16%) from measured ones on average, and mostly too low.", "formation_energies": "They are VASP's, all lowered by 0.03 eV, which is our DFT code's difference from it on single points at a charge of 0, each with its own elements. That is because VASP's PAW files here are lighter."}, "values": {"host_band_gap_in_HSE06_eV": 5.51, "stable_charges": [2, 1, 0, -2], "transition_levels": [{"charges": "+2/+1", "above_valence_band_eV": 0.27, "below_conduction_band_eV": 5.24}, {"charges": "+1/0", "above_valence_band_eV": 1.53, "below_conduction_band_eV": 3.98}, {"charges": "0/-2", "above_valence_band_eV": 5.03, "below_conduction_band_eV": 0.49}], "formation_energy_with_fermi_level_at_valence_band_top_eV": {"+2": 1.28, "+1": 1.56, "0": 3.09, "-1": 8.36, "-2": 13.14}, "formation_energy_with_fermi_level_in_mid_gap_eV": 3.09, "growth_for_these_energies": {"favours_the_defect": "most", "chemical_potentials_from_elements_at_0_K_eV": {"Pd": 0.0}, "in_equilibrium_with": ["elemental Pd"]}, "unpaired_electrons": {"+2": 2, "+1": 1, "0": 0, "-2": 0}, "capture_of_a_carrier": {"charge_before": 1, "captures": "electron", "zero_phonon_line_eV": 3.98, "relaxation_energy_eV": 0.52, "mean_phonon_energy_meV": null, "huang_rhys_factor": null, "classical_barrier_to_nonradiative_capture_eV": null, "emission_peak_if_radiative_eV": 3.47, "emission_width_at_300_K_eV": null}}, "bader_charges": {"method": "Bader's partition of r²SCAN+rVV10's density in our DFT code, on VASP's structures and spins, in units of e. They are usually much smaller than formal charges.", "by_the_cell's_charge": {"+2": {"guest": 0.7, "nearest_neighbours": [{"element": "B", "count": 6, "mean_charge": 2.29, "in_the_perfect_crystal": 2.31}, {"element": "N", "count": 6, "mean_charge": -2.19, "in_the_perfect_crystal": -2.31}]}, "+1": {"guest": 0.45, "nearest_neighbours": [{"element": "B", "count": 2, "mean_charge": 2.26, "in_the_perfect_crystal": 2.31}, {"element": "N", "count": 2, "mean_charge": -2.2, "in_the_perfect_crystal": -2.31}]}, "0": {"guest": 0.1, "nearest_neighbours": [{"element": "B", "count": 3, "mean_charge": 2.23, "in_the_perfect_crystal": 2.31}, {"element": "N", "count": 3, "mean_charge": -2.26, "in_the_perfect_crystal": -2.31}]}, "−2": {"guest": -0.46, "nearest_neighbours": [{"element": "B", "count": 4, "mean_charge": 2.04, "in_the_perfect_crystal": 2.31}, {"element": "N", "count": 3, "mean_charge": -2.28, "in_the_perfect_crystal": -2.31}]}}}, "second_code": {"method": "Our DFT code repeated the stable states in r²SCAN+rVV10 as single points on VASP's structures and spins, with its own PAW files and its own energies of the elements. It then searched each for a lower electronic state, with the spin free and the atoms held. The structures, the band edges, any change in a larger supercell and any hydrogen-like estimate are taken from the first calculation, so those aren't checked.", "levels_above_valence_band": {"(+2/+1)": {"VASP_eV": 0.27, "dft_eV": 0.29, "difference_as_percent_of_the_gap": 0.3}, "(+1/0)": {"VASP_eV": 1.53, "dft_eV": 1.53, "difference_as_percent_of_the_gap": -0.1}, "(0/−2)": {"VASP_eV": 5.03, "dft_eV": 5.03, "difference_as_percent_of_the_gap": 0.0}}, "formation_energy_from_the_elements_in_mid_gap": {"VASP_eV": 3.12, "dft_eV": 3.09, "difference_as_percent": -1.0}, "search_by_charge": {"+2": "It found no state more than 0.05 eV lower.", "+1": "It found no state more than 0.05 eV lower.", "0": "It found no state more than 0.05 eV lower.", "−2": "It found no state more than 0.05 eV lower."}}, "g0w0": {"method": "Our DFT code ran G₀W₀ from r²SCAN, without spin–orbit coupling, on the host's own cell, with a k-mesh of 6×6×2, and on the defect's closed shells, with the supercell's 96 sites and one k-point. A closed shell's quasiparticle gives the level with the atoms held, and our own code corrects that for the cell's size, taking its charge as a point. VASP's energy of the relaxation that follows is added where an electron leaves, and subtracted where one arrives. A level that takes several electrons at once is the mean of its steps. These levels weren't converged in the cell's size or checked against measurements, and a d or f level can depend strongly on the functional from which G₀W₀ starts.", "host's_gap_eV": 6.34, "levels": {"(+1/0)": {"r²SCAN+rVV10's_level_as_percent_of_HSE06's_gap": 28, "G₀W₀'s_level_above_its_valence_band_eV": 1.83, "as_percent_of_its_gap": 29, "steps": [{"from_charge": 0, "to_charge": 1, "G₀W₀'s_level_with_the_atoms_held_eV": 1.11, "r²SCAN+rVV10's_relaxation_energy_eV": 0.72}]}, "(0/−2)": {"r²SCAN+rVV10's_level_as_percent_of_HSE06's_gap": 91, "G₀W₀'s_level_above_its_valence_band_eV": 5.51, "as_percent_of_its_gap": 87, "steps": [{"from_charge": 0, "to_charge": -1, "G₀W₀'s_level_with_the_atoms_held_eV": 6.49, "r²SCAN+rVV10's_relaxation_energy_eV": 0.63, "change_in_a_larger_supercell_eV": -0.02}, {"from_charge": -2, "to_charge": -1, "G₀W₀'s_level_with_the_atoms_held_eV": 4.19, "r²SCAN+rVV10's_relaxation_energy_eV": 0.89, "change_in_a_larger_supercell_eV": 0.09}]}}}}, "HSE06": {"method": {"name": "HSE06 supercell at one k-point, with the atoms relaxed from where r²SCAN+rVV10 left them after a search in PBEsol, and corrected for its size, with r²SCAN+rVV10's changes of energy in a larger supercell of 200 atoms", "program": "Our DFT code, after the semilocal runs in VASP 6.6.1, with our own scripts for the search, the relaxations and the size correction", "known_error": "As it's run here, against 9 measured levels of interstitials (all in Si or Ge), this method was 0.13 eV off on average, or 12% of the gap (28% at worst), where guessing mid-gap is 26% off. Any that it didn't find in the gap (2) count as at its edge. That missed our pass mark, since it lacked over a fifth of the levels. It gave no value for 1 more. As it's run here, against 33 measured levels of 4d and 5d metals on a site (21 in Si or Ge), this method was 0.12 eV off on average, or 10% of the gap (32% at worst), and mostly too high, where guessing mid-gap is 26% off. Any that it didn't find in the gap (6) count as at its edge. That passed our mark. The tests of the method as it's run here weren't blind: the calculation, and our rules for which values count, were refined after results on those cases had been seen, though nothing was fitted to them."}, "values": {"host_band_gap_eV": 5.51, "stable_charges": [2, 1, 0, -2], "transition_levels": [{"charges": "+2/+1", "above_valence_band_eV": 0.08, "below_conduction_band_eV": 5.44}, {"charges": "+1/0", "above_valence_band_eV": 1.52, "below_conduction_band_eV": 3.99}, {"charges": "0/-2", "above_valence_band_eV": 5.1, "below_conduction_band_eV": 0.41}], "capture_of_a_carrier": {"charge_before": 1, "captures": "electron", "zero_phonon_line_eV": 3.99, "relaxation_energy_eV": 0.55, "mean_phonon_energy_meV": null, "huang_rhys_factor": null, "classical_barrier_to_nonradiative_capture_eV": null, "emission_peak_if_radiative_eV": 3.45, "emission_width_at_300_K_eV": null}}}, "DD-RSH-CAM": {"method": {"name": "DD-RSH-CAM supercell at one k-point, with the atoms relaxed from where r²SCAN+rVV10 left them after a search in PBEsol, and corrected for its size, with r²SCAN+rVV10's changes of energy in a larger supercell of 200 atoms", "program": "Our DFT code, after the semilocal runs in VASP 6.6.1, with our own scripts for the search, the relaxations and the size correction", "known_error": "As it's run here, against 9 measured levels of interstitials (all in Si or Ge), this method was 0.23 eV off on average, or 20% of the gap (54% at worst), and mostly too high, where guessing mid-gap is 26% off. Any that it didn't find in the gap (2) count as at its edge. That missed our pass mark, since it lacked over a fifth of the levels. It gave no value for 1 more. As it's run here, against 31 measured levels of 4d and 5d metals on a site (21 in Si or Ge), this method was 0.17 eV off on average, or 13% of the gap (32% at worst), and mostly too high, where guessing mid-gap is 25% off. Any that it didn't find in the gap (6) count as at its edge. That passed our mark. It gave no value for 2 more. The tests of the method as it's run here weren't blind: the calculation, and our rules for which values count, were refined after results on those cases had been seen, though nothing was fitted to them."}, "values": {"host_band_gap_eV": 6.73, "stable_charges": [2, 1, 0, -2], "transition_levels": [{"charges": "+2/+1", "above_valence_band_eV": 0.69, "below_conduction_band_eV": 6.04}, {"charges": "+1/0", "above_valence_band_eV": 2.41, "below_conduction_band_eV": 4.32}, {"charges": "0/-2", "above_valence_band_eV": 6.02, "below_conduction_band_eV": 0.71}], "capture_of_a_carrier": {"charge_before": 1, "captures": "electron", "zero_phonon_line_eV": 4.32, "relaxation_energy_eV": 0.57, "mean_phonon_energy_meV": null, "huang_rhys_factor": null, "classical_barrier_to_nonradiative_capture_eV": null, "emission_peak_if_radiative_eV": 3.75, "emission_width_at_300_K_eV": null}}}}, "agreement": "The functionals r²SCAN+rVV10, HSE06 and DD-RSH-CAM agree that this defect can turn positive (a donor level) or negative (an acceptor level), and that it is stable at a charge of +2, +1, 0 and −2. A level counts here however deep it is, and needn't dope the crystal. Of the levels that can be compared, (+2/+1) differs most: r²SCAN+rVV10, HSE06 and DD-RSH-CAM put it 5%, 1% and 10% of the way up their gaps, and differ by 9% of the gap. These results aren't independent: the hybrids start from r²SCAN+rVV10's structures and spins, or from each other's, and try no other charge, and r²SCAN+rVV10 takes HSE06's band edges.", "formation_energy_from_the_elements_in_mid_gap": {"about": "The guest comes from its element at 0 K, and any atom that it replaces returns to its own, so no compound limits their chemical potentials. The Fermi level is in the middle of HSE06's gap, and each method has its own lowest charge there. The elements have r²SCAN's structures and magnetic orders in each method, but for weak moments and moves worth under 0.05 eV, and any change that r²SCAN found in a larger supercell is added in each. Unless it's noted otherwise, the r²SCAN and rev-vdW-DF2 values are VASP's, shifted by our DFT code's difference from it on single points in r²SCAN. The HSE06 value comes from the same code and supercells as its levels, with no dispersion forces. The rev-vdW-DF2 value comes from single points in VASP on r²SCAN's structures and spins, at each charge within 0.5 eV of the lowest in r²SCAN. HSE06's and rev-vdW-DF2's formation energies haven't been checked against measurements. HSE06's value rests on elemental Pd, and a hybrid is poorly suited to a metal with partly filled d bands.", "r²SCAN+rVV10": {"program": "VASP, shifted towards our DFT code", "charge": 0, "energy_eV": 3.09}, "HSE06": {"program": "our DFT code", "charge": 0, "energy_eV": 2.9, "by_charge_with_fermi_level_at_valence_band_top_eV": {"+2": 1.31, "+1": 1.38, "0": 2.9, "−2": 13.1}}, "rev-vdW-DF2": {"program": "VASP, shifted towards our DFT code", "charge": 0, "energy_eV": 2.95}, "agreement": {"on_the_sign": "they agree", "spread_eV": 0.19, "spread_as_percent_of_the_mean_size": 6}}, "explaining_quantities": {"about": "These are for the first supercell, and the charges that came out stable, except those whose energy is only an estimate. Each functional relaxes from the last one's structure, and stops once it's predicted to gain under 8 meV more (16 in r²SCAN, after its first step), so distances may be a few hundredths of an Å off its own minimum, or still the last one's. One k-point can split bonds that should be equal, by as much as 6% for a soft centre in a narrow gap, and so a splitting of that size doesn't show a real distortion. A guest's move off its site may be false too. Orbitals are Kohn–Sham ones at the supercell's one k-point, which misses the band edges, and count from that functional's own valence-band top with no correction for the cell's charge, so they aren't transition levels. The nearest atoms needn't all be bonded.", "host_band_edges_on_r²SCAN+rVV10's_structure_with_the_mean_potentials_aligned": {"r²SCAN+rVV10": {"valence_band_top_eV": 0.0, "conduction_band_bottom_eV": 4.76}, "HSE06": {"valence_band_top_eV": -0.55, "conduction_band_bottom_eV": 4.96}}, "host_static_permittivity_in_r²SCAN_principal_values": [3.2, 6.3, 6.3], "r²SCAN+rVV10": {"moments_and_shares": "within VASP's atomic spheres", "by_charge": {"+2": {"nearest_atoms_Å": {"N": [2.35, 2.35, 2.36, 2.36, 2.36, 2.36], "B": [2.43, 2.43, 2.43, 2.44, 2.43, 2.44]}, "largest_move_of_a_host_atom_Å": 0.3, "the_cell's_moment_μB": 2, "moment_on_the_guest_μB": 1.0, "highest_filled_orbital": {"eV": -0.12, "percent_on_the_guest": 15}, "lowest_empty_orbital": {"eV": 0.8, "percent_on_the_guest": 60}}, "+1": {"nearest_atoms_Å": {"N": [2.15, 2.16], "B": [2.22, 2.22]}, "largest_move_of_a_host_atom_Å": 0.46, "the_cell's_moment_μB": 1, "moment_on_the_guest_μB": 0.64, "highest_filled_orbital": {"eV": 0.36, "percent_on_the_guest": 50}, "lowest_empty_orbital": {"eV": 1.26, "percent_on_the_guest": 70}}, "0": {"nearest_atoms_Å": {"B": [2.16, 2.26, 2.29], "N": [2.18, 2.37, 2.4]}, "largest_move_of_a_host_atom_Å": 0.45, "the_cell's_moment_μB": 0, "highest_filled_orbital": {"eV": 1.1, "percent_on_the_guest": 75}, "lowest_empty_orbital": {"eV": 4.94, "percent_on_the_guest": 32}}, "-2": {"nearest_atoms_Å": {"B": [2.15, 2.15, 2.16, 2.21], "N": [2.57, 2.61, 2.61, 2.63]}, "largest_move_of_a_host_atom_Å": 1.14, "the_cell's_moment_μB": 0, "highest_filled_orbital": {"eV": 2.56, "percent_on_the_guest": 36}, "lowest_empty_orbital": {"eV": 5.01, "percent_on_the_guest": 9}}}}, "HSE06": {"moments_and_shares": "Hirshfeld's and Voronoi's, in our DFT code", "by_charge": {"+2": {"nearest_atoms_Å": {"N": [2.33, 2.33, 2.33, 2.33, 2.33, 2.33], "B": [2.41, 2.41, 2.41, 2.41, 2.41, 2.41]}, "largest_move_of_a_host_atom_Å": 0.27, "the_cell's_moment_μB": 2, "moment_on_the_guest_μB": 1.06, "highest_filled_orbital": {"eV": -0.15, "percent_on_the_guest": 4}, "lowest_empty_orbital": {"eV": 1.68, "percent_on_the_guest": 50}}, "+1": {"nearest_atoms_Å": {"N": [2.12, 2.12], "B": [2.19, 2.19]}, "largest_move_of_a_host_atom_Å": 0.43, "the_cell's_moment_μB": 1, "moment_on_the_guest_μB": 0.66, "highest_filled_orbital": {"eV": 0.25, "percent_on_the_guest": 28}, "lowest_empty_orbital": {"eV": 2.37, "percent_on_the_guest": 61}}, "0": {"nearest_atoms_Å": {"B": [2.12, 2.25, 2.25], "N": [2.14, 2.35, 2.35]}, "largest_move_of_a_host_atom_Å": 0.42, "the_cell's_moment_μB": 0, "highest_filled_orbital": {"eV": 0.97, "percent_on_the_guest": 50}, "lowest_empty_orbital": {"eV": 5.79, "percent_on_the_guest": 6}}, "-2": {"nearest_atoms_Å": {"B": [2.14, 2.14, 2.14, 2.17], "N": [2.57, 2.58, 2.58, 2.59]}, "largest_move_of_a_host_atom_Å": 1.14, "the_cell's_moment_μB": 0, "highest_filled_orbital": {"eV": 2.81, "percent_on_the_guest": 20}, "lowest_empty_orbital": {"eV": 5.77, "percent_on_the_guest": 3}}}}, "DD-RSH-CAM": {"moments_and_shares": "Hirshfeld's and Voronoi's, in our DFT code", "by_charge": {"+2": {"nearest_atoms_Å": {"N": [2.32, 2.32, 2.32, 2.32, 2.32, 2.32], "B": [2.41, 2.41, 2.41, 2.41, 2.41, 2.41]}, "largest_move_of_a_host_atom_Å": 0.27, "the_cell's_moment_μB": 2, "moment_on_the_guest_μB": 1.17, "highest_filled_orbital": {"eV": -0.19, "percent_on_the_guest": 1}, "lowest_empty_orbital": {"eV": 3.18, "percent_on_the_guest": 55}}, "+1": {"nearest_atoms_Å": {"N": [2.12, 2.13], "B": [2.19, 2.19]}, "largest_move_of_a_host_atom_Å": 0.42, "the_cell's_moment_μB": 1, "moment_on_the_guest_μB": 0.74, "highest_filled_orbital": {"eV": 0.11, "percent_on_the_guest": 17}, "lowest_empty_orbital": {"eV": 4.09, "percent_on_the_guest": 64}}, "0": {"nearest_atoms_Å": {"B": [2.12, 2.25, 2.26], "N": [2.17, 2.36, 2.36]}, "largest_move_of_a_host_atom_Å": 0.44, "the_cell's_moment_μB": 0, "highest_filled_orbital": {"eV": 0.93, "percent_on_the_guest": 46}, "lowest_empty_orbital": {"eV": 7.04, "percent_on_the_guest": 6}}, "-2": {"nearest_atoms_Å": {"B": [2.14, 2.14, 2.14, 2.17], "N": [2.56, 2.58, 2.58, 2.59]}, "largest_move_of_a_host_atom_Å": 1.14, "the_cell's_moment_μB": 0, "highest_filled_orbital": {"eV": 3.15, "percent_on_the_guest": 20}, "lowest_empty_orbital": {"eV": 7.01, "percent_on_the_guest": 3}}}}}, "structure": {"host": {"relaxed_in": "r²SCAN+rVV10", "relaxed_by": "our DFT code", "cell": {"a": 2.501, "c": 6.529}, "sites": [["B", "2c", "1/3", "2/3", 0.25], ["N", "2d", "1/3", "2/3", 0.75]], "starting_structure": "a measured one from the Crystallography Open Database"}, "defect_in_r²SCAN+rVV10": {"supercell_vectors_Å": [[3.751, -6.497, 6.529], [-7.502, 0.0, 6.529], [-5.001, -8.662, 0.0]], "the_16_nearest_atoms_from_the_guest_by_charge_Å": {"+2": [["N", 1.25, -0.72, -1.86], ["N", -1.25, 0.72, 1.86], ["N", -1.25, -0.72, -1.87], ["N", 1.25, 0.71, 1.87], ["N", 0.0, 1.45, -1.87], ["N", 0.0, -1.45, 1.87], ["B", -1.29, -0.75, 1.93], ["B", 1.29, 0.75, -1.93], ["B", -1.29, 0.75, -1.92], ["B", 0.0, 1.48, 1.93], ["B", 1.29, -0.75, 1.92], ["B", 0.0, -1.48, -1.93], ["B", -2.52, 1.45, 1.72], ["B", 2.52, -1.46, -1.72], ["B", 0.0, 2.92, -1.73], ["B", 0.0, -2.92, 1.73]], "+1": [["N", -0.01, 0.72, 2.03], ["N", -0.01, -0.73, -2.03], ["B", -0.01, -0.76, 2.09], ["B", -0.01, 0.76, -2.09], ["B", 1.26, -1.46, -1.89], ["B", -1.28, 1.46, 1.89], ["B", 1.26, 1.46, 1.91], ["B", -1.28, -1.46, -1.9], ["N", 1.25, -1.46, 1.95], ["N", 1.25, 1.45, -1.96], ["N", -1.27, 1.45, -1.95], ["N", -1.27, -1.46, 1.96], ["N", 2.5, -0.72, -1.82], ["N", -2.51, 0.72, 1.81], ["N", 2.5, 0.72, 1.84], ["B", 2.5, 0.72, -1.84]], "0": [["B", -0.59, -0.38, 2.04], ["N", -0.58, -0.37, -2.06], ["B", -0.58, 1.09, -1.89], ["B", 0.69, -1.09, -1.89], ["N", -0.57, 1.09, 2.02], ["N", 0.69, -1.09, 2.02], ["B", 0.69, 1.81, 1.9], ["B", 1.94, -0.36, 1.9], ["N", 0.69, 1.82, -1.95], ["N", 1.95, -0.36, -1.93], ["B", -1.83, -1.09, -1.83], ["B", 1.94, 1.09, -1.88], ["N", -1.85, -1.1, 1.99], ["N", 1.94, 1.09, 1.91], ["N", -1.83, 1.81, -1.79], ["B", -1.83, 1.81, 1.82]], "-2": [["B", 1.15, -0.66, -1.69], ["B", 0.0, 1.33, -1.69], ["B", -1.15, -0.66, -1.7], ["B", 0.0, 0.0, 2.21], ["N", 0.0, 0.0, -2.57], ["N", 1.26, -0.73, 2.17], ["N", -1.26, -0.73, 2.17], ["N", 0.0, 1.46, 2.19], ["N", -1.27, 2.16, -1.67], ["N", 2.5, 0.01, -1.68], ["N", -2.5, 0.02, -1.68], ["N", 1.24, -2.17, -1.69], ["N", -1.24, -2.17, -1.7], ["N", 1.26, 2.16, -1.7], ["B", -2.5, 0.0, 1.98], ["B", 2.5, 0.0, 1.99]]}}}, "notes": {"on all the methods": ["Charges from +4 to −2 were calculated, in a supercell of 96 atoms whose images lie 9.9 Å apart. There, at one mean-value k-point, away from Γ, VASP relaxed 78 defect structures with PBEsol, and then, with r²SCAN+rVV10, the best at each charge that the defect held. A relaxation stops, often at its first step in the second functional, once it is predicted to gain under 4 meV more in the first or 8 meV in the second (16 after its first step), and that gain is counted. One that runs out of steps may have up to 50 meV left. The size correction (after Kumagai and Oba) uses a static permittivity of 3.2 to 6.3 by axis. Of the structures in PBEsol, 52 began from random places, at charges of +2, +1, 0, −1 and −2. Where PBEsol left other forms near the best there, the lowest few were relaxed in r²SCAN+rVV10 too. Last, 13 in PBEsol began from the best structure of a nearby charge. That stage found no clearly lower state that is counted.", "Only its likeliest places and some random ones were calculated, so a lower one may have been missed.", "A guest that takes a host atom's site, and leaves that atom between the others, can count as this defect too, but the search often misses such forms. The values aren't compared with those of the two as separate defects, which may cost less.", "Only the nearest neighbours are listed, so longer bonds may be left out.", "Every value leaves out spin–orbit coupling, which in r²SCAN+rVV10 hardly changes the host's gap.", "The host was relaxed with its symmetry kept. On a coarser k-mesh that both codes took, VASP's gap with the supercell's PAW files differs from our DFT code's in HSE06 by −0.008 eV (−0.1%), and in DD-RSH-CAM by −0.008 eV (−0.1%).", "DD-RSH-CAM's share of exact exchange comes from the electronic permittivity in r²SCAN, and wasn't made self-consistent. Fitted to the screening in the random-phase approximation on r²SCAN's bands, its inverse range is 1.42 Å⁻¹.", "The search can still miss a lower structure. In 91 settled defects of a random sample, twelve further random starting structures at each charge that they held lowered the least energy at some Fermi level by over 0.1 eV in 11, in r²SCAN's first supercell. The median of those falls was 0.4 eV (17% of the gap), and the largest 1.9 eV. Counting unstable charges too, 27 of 424 states fell by over 0.1 eV. This record's values include no such further random structures.", "To scale any error here, 0.1 eV is 1.8% of this crystal's gap in HSE06. The tests and other runs of ours that the methods' notes cite mostly used earlier builds of the programs."], "on r²SCAN+rVV10": ["Aligned by the mean electrostatic potential, HSE06's valence-band top lies 0.55 eV below r²SCAN+rVV10's, and its conduction-band bottom 0.21 eV above r²SCAN+rVV10's, whose gap is 4.76 eV with the supercell's settings. Unless it is said below, a deep level stays put while those edges move, so its depth changes by that edge's shift.", "With r²SCAN+rVV10, VASP also relaxed the states that are stable or nearly so in a larger supercell, of 200 atoms whose images lie 12.5 Å apart, and corrected them likewise. That changed their energies by −0.06 eV at +2, −0.04 eV at +1, −0.04 eV at 0, −0.06 eV at −1 and +0.03 eV at −2. The results include those changes, while the structures and the relaxation that follows a capture are the first cell's. Any other charge takes the change of the nearest one that was repeated. Counting from the valence-band top, the first cell alone gave (+2/+1) at 0.25 eV; (+1/0) at 1.53 eV; (0/−2) at 4.99 eV.", "The level (0/−2) takes more than one electron at once (negative U), and there the charge −1 lies 0.24 eV higher.", "At a charge of +2, with two unpaired electrons and 53% of the atoms' spin on one Pd, it has 6 N at 2.36 Å and 6 B at 2.43 Å. At a charge of +1, with one unpaired electron and 69% of the atoms' spin on one Pd, it has 2 N at 2.16 Å and 2 B at 2.22 Å. At a charge of 0, it has 3 B at 2.16 to 2.29 Å and 3 N at 2.18 to 2.40 Å. At a charge of −2, it has 4 B at 2.15 to 2.21 Å and 3 N at 2.57 to 2.61 Å, and one N atom has moved 1.1 Å away from it.", "At a charge of +1 the defect can capture an electron from the conduction-band bottom, which frees 3.98 eV. The atoms then move, by 6.8 amu^½ Å in mass-weighted distance, and give 0.52 eV to phonons, so the emission peaks at 3.47 eV. Of that relaxation, 0.13 eV is the correction for the cell's size, mostly for the ions' polarisation beyond it. The motion and its forces are only those within the cell. Any error in HSE06's gap passes into these energies. So this capture's relaxation probably includes a step from one well to another, which one pair of parabolas doesn't describe, and no phonon energy, Huang–Rhys factor, barrier or width is given. This isn't the light of a transition within Pd's own d or f shells, which wasn't calculated. In our tests of an earlier version of this method in GaN, emission peaks were 0.15 to 0.9 eV too low, or 4 to 26% of its gap.", "Each layer's mean position in its plane was held, since in a supercell one defect can make whole layers slide, as it couldn't in a large crystal. Where Pd has a partly filled d or f shell, its levels are less sure, since r²SCAN misplaces such a shell. That near the valence-band top, and at so high a charge, (+2/+1) may not lie in the gap at all, given the error of the correction for the cell's size.", "These numbers aren't settled, and are only for information. With the Fermi level at the valence-band top, the formation energy came out at 3.90 eV at a charge of +4.", "With the Fermi level at the valence-band top, the formation energy is 2.80 eV at a charge of +3. By these runs that charge is never stable, and in a larger cell the defect may not keep it.", "The size correction reaches 2.0 eV in the first supercell, so the energy at a charge of +2 is less sure. The level (+2/+1) lies inside r²SCAN's own valence band, and would leave the gap if it moved with that edge to HSE06's. HSE06 often makes so wide a gap too narrow, by a few tenths of an eV or, in the widest, by over 2 eV, so levels may lie further from one edge or both than is given, and one just inside the true gap may be missed. The edges' error also passes into the formation energies of charged states, and of those with a shallow or localised carrier.", "The chemical potentials rest on energies at 0 K in r²SCAN+rVV10, by our DFT code, of the elements, the host and any competing phases, each relaxed within its symmetry and searched for lower magnetic states in small cells. Those phases were picked from lists of known and predicted crystals by earlier calculations and learned potentials' estimates, so one may have been missed. Unmeasured cells that seem to be only the host with a little of the guest weren't counted."], "on HSE06": ["Our DFT code then relaxed the perfect cell and seven of the defect's structures in HSE06, on the same lattice but without dispersion forces. The perfect cell's atoms hardly moved. The valence-band top is the perfect cell's highest level, moved by HSE06's step from its k-point to the true top, and the gap of 5.5 eV is HSE06's by our DFT code.", "At each structure's end our DFT code searched for a lower electronic state, with the net spin free. The atoms were held in that search, so it can miss a state that is lower only once they have moved. At a charge of +4 it found a state 0.04 eV lower, with a net moment of 0.0 μB, which isn't counted, since a carrier is in a band or a wide orbital there, which gains too much by exchange with itself in so small a cell.", "With r²SCAN+rVV10, VASP also relaxed the states that are stable or nearly so in a larger supercell, of 200 atoms whose images lie 12.5 Å apart, and corrected them likewise. That changed their energies by −0.06 eV at +2, −0.04 eV at +1, −0.04 eV at 0, −0.06 eV at −1 and +0.03 eV at −2. HSE06 wasn't run in that cell, and its energies at those charges are given the same changes. Any other charge takes the change of the nearest one that was repeated.", "As the Fermi level rises through the gap, the defect's charge goes from +2 to +1, then 0, then −2. (+2/+1) lies 0.08 eV above the valence-band top and 5.44 eV below the conduction-band bottom. (+1/0) lies 1.52 eV above the valence-band top and 3.99 eV below the conduction-band bottom. (0/−2) lies 5.10 eV above the valence-band top and 0.41 eV below the conduction-band bottom. It takes more than one electron at once (negative U), and there the charge −1 lies 0.38 eV higher.", "Counting from the valence-band top, the study from r²SCAN+rVV10's energies, in the same gap, has (+2/+1) at 0.27 eV; (+1/0) at 1.53 eV; (0/−2) at 5.03 eV.", "At a charge of +2, with two unpaired electrons and 52% of the atoms' spin on one Pd, it has 6 N at 2.33 Å and 6 B at 2.41 Å. At a charge of +1, with one unpaired electron and 67% of the atoms' spin on one Pd, it has 2 N at 2.12 Å and 2 B at 2.19 Å. At a charge of 0, it has 3 B at 2.12 to 2.25 Å and 3 N at 2.14 to 2.35 Å. At a charge of −2, it has 4 B at 2.14 to 2.17 Å and 4 N at 2.58 Å, and one N atom has moved 1.1 Å away from it.", "The defect's own relaxation in HSE06 gained 0.11 eV at +4, 0.07 eV at +3, 0.04 eV at +2, 0.02 eV at +1, 0.02 eV at 0, 0.03 eV at −1 and 0.02 eV at −2.", "At a charge of +1 the defect can capture an electron from the conduction-band bottom, which frees 3.99 eV. The atoms then move, by 6.9 amu^½ Å in mass-weighted distance, and give 0.55 eV to phonons, so the emission peaks at 3.45 eV. Of that relaxation, 0.13 eV is the correction for the cell's size, mostly for the ions' polarisation beyond it. The motion and its forces are only those within the cell. Any error in HSE06's gap passes into these energies. So this capture's relaxation probably includes a step from one well to another, which one pair of parabolas doesn't describe, and no phonon energy, Huang–Rhys factor, barrier or width is given. This isn't the light of a transition within Pd's own d or f shells, which wasn't calculated. This hybrid's light, as it's calculated here, wasn't checked against measurement.", "Each layer's mean position in its plane was held, since in a supercell one defect can make whole layers slide, as it couldn't in a large crystal. Where Pd has a partly filled d or f shell, its levels are less sure, since its starting structures and spins come from semilocal functionals, and a hybrid too can misplace such a shell. That near the valence-band top, and at so high a charge, (+2/+1) may not lie in the gap at all, given the error of the correction for the cell's size.", "HSE06 often makes so wide a gap too narrow, by a few tenths of an eV or, in the widest, by over 2 eV, so levels may lie further from one edge or both than is given, and one just inside the true gap may be missed."], "on DD-RSH-CAM": ["Our DFT code then relaxed the perfect cell and seven of the defect's structures in DD-RSH-CAM, on the same lattice but without dispersion forces. The perfect cell's atoms hardly moved. The valence-band top is the perfect cell's highest level, moved by DD-RSH-CAM's step from its k-point to the true top, and the gap of 6.7 eV is DD-RSH-CAM's by our DFT code. DD-RSH-CAM's share of exact exchange falls from 100% at short range to 26% at long range, which is the inverse of the crystal's electronic permittivity, and is half way between at 0.3 Å.", "At each structure's end our DFT code searched for a lower electronic state, with the net spin free. The atoms were held in that search, so it can miss a state that is lower only once they have moved. For the states that count it found none more than 0.03 eV lower.", "With r²SCAN+rVV10, VASP also relaxed the states that are stable or nearly so in a larger supercell, of 200 atoms whose images lie 12.5 Å apart, and corrected them likewise. That changed their energies by −0.06 eV at +2, −0.04 eV at +1, −0.04 eV at 0, −0.06 eV at −1 and +0.03 eV at −2. DD-RSH-CAM wasn't run in that cell, and its energies at those charges are given the same changes. Any other charge takes the change of the nearest one that was repeated.", "As the Fermi level rises through the gap, the defect's charge goes from +2 to +1, then 0, then −2. (+2/+1) lies 0.69 eV above the valence-band top and 6.04 eV below the conduction-band bottom. (+1/0) lies 2.41 eV above the valence-band top and 4.32 eV below the conduction-band bottom. (0/−2) lies 6.02 eV above the valence-band top and 0.71 eV below the conduction-band bottom. It takes more than one electron at once (negative U), and there the charge −1 lies 0.35 eV higher.", "Counting from the valence-band top, the study from r²SCAN+rVV10's energies, in HSE06's gap of 5.5 eV, has (+2/+1) at 0.27 eV; (+1/0) at 1.53 eV; (0/−2) at 5.03 eV. That puts (+2/+1) 5.24 eV, (+1/0) 3.98 eV and (0/−2) 0.49 eV below HSE06's conduction-band bottom.", "At a charge of +2, with two unpaired electrons and 58% of the atoms' spin on one Pd, it has 6 N at 2.32 Å and 6 B at 2.41 Å. At a charge of +1, with one unpaired electron and 74% of the atoms' spin on one Pd, it has 2 N at 2.13 Å and 2 B at 2.19 Å. At a charge of 0, it has 3 B at 2.12 to 2.26 Å and 3 N at 2.17 to 2.36 Å. At a charge of −2, it has 4 B at 2.14 to 2.17 Å and 4 N at 2.56 to 2.59 Å, and one N atom has moved 1.1 Å away from it.", "In DD-RSH-CAM some of the charge is in a band at a charge of +3, so that state is left out.", "The defect's own relaxation in DD-RSH-CAM gained 0.27 eV at +4, 0.06 eV at +2, 0.03 eV at +1, 0.04 eV at 0, 0.06 eV at −1 and 0.04 eV at −2.", "At a charge of +1 the defect can capture an electron from the conduction-band bottom, which frees 4.32 eV. The atoms then move, by 7.0 amu^½ Å in mass-weighted distance, and give 0.57 eV to phonons, so the emission peaks at 3.75 eV. Of that relaxation, 0.14 eV is the correction for the cell's size, mostly for the ions' polarisation beyond it. The motion and its forces are only those within the cell. Any error in DD-RSH-CAM's gap passes into these energies. So this capture's relaxation probably includes a step from one well to another, which one pair of parabolas doesn't describe, and no phonon energy, Huang–Rhys factor, barrier or width is given. This isn't the light of a transition within Pd's own d or f shells, which wasn't calculated. This hybrid's light, as it's calculated here, wasn't checked against measurement.", "Each layer's mean position in its plane was held, since in a supercell one defect can make whole layers slide, as it couldn't in a large crystal. Where Pd has a partly filled d or f shell, its levels are less sure, since its starting structures and spins come from semilocal functionals, and a hybrid too can misplace such a shell."]}, "run_times": ["HSE06 single point, with a search for lower states, in our DFT code (96 atoms): 127 s on 8 vCPUs (AMD EPYC).", "HSE06 relaxation, with a search for lower states, in our DFT code (96 atoms): 59 s on 8 vCPUs (AMD EPYC).", "HSE06 band edges of the host in our DFT code (4 atoms): 4 s on 16 vCPUs (AMD EPYC).", "HSE06 relaxation, with a search for lower states, in our DFT code, 7 runs (97 atoms): 13 to 32 s each on one H200.", "DD-RSH-CAM single point, with a search for lower states, in our DFT code (96 atoms): 214 s on 8 vCPUs (AMD EPYC).", "DD-RSH-CAM relaxation, with a search for lower states, in our DFT code (96 atoms): 92 s on 8 vCPUs (AMD EPYC).", "DD-RSH-CAM band edges of the host in our DFT code (4 atoms): 5 s on 16 vCPUs (AMD EPYC).", "DD-RSH-CAM relaxation, with a search for lower states, in our DFT code, 7 runs (97 atoms): 22 to 78 s each on one H200.", "HSE06 single point, with a search for lower states, in our DFT code (97 atoms): 9 s on one H200.", "DD-RSH-CAM single point, with a search for lower states, in our DFT code (97 atoms): 15 s on one H200.", "HSE06 single point of a reference in our DFT code (1 atoms): 34 s on 8 vCPUs (Intel Xeon).", "r²SCAN+rVV10 single point, with a search for lower states, in our DFT code, 5 runs (96 to 97 atoms): 34 to 59 s each on 8 vCPUs (AMD EPYC).", "r²SCAN+rVV10 single point of a reference in our DFT code (1 atoms): 3 s on 8 vCPUs (AMD EPYC).", "G₀W₀ of the host in our DFT code (4 atoms): 4 s on 32 vCPUs (AMD EPYC).", "G₀W₀ of a doped supercell in our DFT code, 2 runs (97 atoms): 35 s each on 16 vCPUs (AMD EPYC)."]}